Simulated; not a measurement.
{"material": "amorphous Si₃₉Sb₁₉Se₃₁Te₁₁", "nominal_atomic_percent": {"Sb": 19.0, "Se": 31.0, "Si": 39.0, "Te": 11.0}, "how_its_cells_were_made": "A learned potential (a NEP) cooled 6 melts of about 100 atoms (starting temperature 1200 K) at 0.7 K/ps, under 0.3 GPa, and another, PET-MAD, annealed them. VASP, in r²SCAN+rVV10 without spin, then relaxed each glass's atoms and volume at 0 K. The melts were cooled under a load, which was chosen to bring six trial glasses near their measured densities. So fast a quench leaves more disorder than a real glass has, and the composition may really crystallise or unmix.", "cell": "Number 3 of 6. One cell's values scatter about the glass's.", "atoms_in_the_cell": {"Sb": 18, "Se": 30, "Si": 38, "Te": 11}, "structure": {"method": "A learned potential's quench, last relaxed in r²SCAN+rVV10 by our DFT code.", "cubic_cell_side_angstrom": 14.021, "positions_angstrom": {"Sb": [[9.54, 1.84, 3.39], [0.71, 5.3, 6.71], [14.01, 7.82, 7.88], [6.75, 7.49, 4.93], [2.19, 5.68, 1.82], [5.0, 12.59, 12.46], [6.45, 3.41, 4.74], [6.73, 0.76, 12.94], [2.18, 10.5, 5.38], [7.96, 8.5, 2.47], [1.18, 1.03, 12.71], [11.08, 13.34, 3.57], [8.45, 9.82, 12.35], [1.69, 1.71, 1.43], [10.98, 5.79, 12.76], [12.32, 8.73, 12.05], [0.06, 6.74, 10.62], [5.51, 10.06, 4.93]], "Se": [[5.71, 7.44, 11.89], [7.78, 4.25, 10.53], [3.35, 7.8, 2.8], [4.06, 4.3, 3.9], [3.37, 12.3, 6.88], [10.03, 13.36, 6.4], [10.68, 9.05, 5.35], [11.26, 10.8, 0.63], [13.85, 10.54, 10.84], [1.05, 0.17, 4.75], [10.38, 5.57, 4.7], [12.46, 2.34, 5.91], [13.69, 7.77, 4.11], [13.17, 13.56, 8.98], [5.37, 1.57, 1.03], [9.32, 7.43, 9.33], [6.76, 0.9, 9.09], [13.03, 4.37, 2.6], [3.64, 12.39, 2.55], [5.92, 7.47, 8.22], [0.43, 11.63, 1.92], [0.49, 2.62, 9.5], [3.64, 2.33, 7.51], [4.3, 2.96, 11.06], [10.72, 10.65, 8.78], [9.79, 0.44, 10.71], [8.55, 3.26, 13.85], [11.02, 7.45, 1.65], [11.5, 4.76, 9.11], [13.71, 11.18, 6.06]], "Si": [[4.31, 6.53, 4.45], [1.28, 4.75, 9.23], [11.45, 1.07, 9.27], [13.23, 2.14, 2.09], [5.51, 3.73, 7.22], [7.09, 12.33, 2.07], [4.51, 5.68, 8.03], [12.17, 11.85, 10.1], [9.57, 1.49, 0.87], [7.3, 3.06, 8.61], [12.16, 3.47, 12.61], [11.79, 1.77, 0.21], [8.45, 13.45, 0.44], [12.51, 12.7, 1.23], [5.4, 13.89, 2.54], [12.98, 0.95, 4.15], [9.75, 5.46, 10.46], [11.2, 13.04, 11.84], [3.5, 4.89, 10.04], [4.25, 9.04, 8.67], [1.62, 13.46, 2.64], [12.9, 9.12, 5.8], [4.76, 9.31, 10.96], [12.36, 2.96, 10.27], [9.75, 11.89, 13.27], [3.77, 6.23, 12.0], [12.83, 13.98, 13.27], [6.48, 10.95, 11.02], [9.64, 5.17, 0.97], [3.02, 6.52, 6.44], [5.09, 10.82, 7.42], [1.94, 7.67, 12.23], [10.73, 1.29, 7.06], [10.2, 9.21, 10.49], [2.4, 8.6, 7.28], [10.75, 4.18, 2.88], [11.4, 7.42, 3.83], [4.54, 1.4, 9.39]], "Te": [[7.32, 6.04, 1.32], [0.5, 7.32, 0.24], [3.48, 13.27, 10.14], [4.06, 4.74, 13.99], [0.61, 3.89, 12.95], [9.04, 3.23, 6.84], [2.87, 10.0, 12.49], [5.46, 0.78, 4.89], [6.09, 10.22, 1.06], [7.85, 11.55, 4.39], [7.19, 11.46, 8.63]]}}, "density": {"method": "The volume that VASP's r²SCAN+rVV10 gave after the learned potential's quench.", "known_error": "It was about 4% under the measured density in 32 chalcogenide glasses and films.", "g_per_cm3": 4.24}, "thermal_conductivity": {"method": "Calculated by the harmonic theory of Allen and Feldman, in r²SCAN+rVV10 without spin, by our plane-wave PAW DFT code. That relaxed the cell's atoms again at its volume, to 0.003 eV/Å, and found its force constants by perturbation theory, at 300 eV and Γ. They were interpolated to 4×4×4 wavevectors, with the long-ranged forces of the Born charges. A mode's diffusivity sums its couplings to the others by the heat flux, and we gave that sum's delta function a Gaussian's standard deviation of 0.5 meV, which is four spacings of the lower half of the modes. The modes have Bose–Einstein statistics, and the structure is frozen at every temperature. Anharmonicity, the long free paths of sound waves, any electrons' heat and a film's interfaces are left out.", "known_error": "It usually reads low, and it failed its check on changes. For about 35 chalcogenide glasses and films at room temperature, it gave a median of about 0.75 of the measured value, and 0.6 to 1.15 for eight in ten. Most bulk selenides read about 0.7, as did Ge₂Sb₂Te₅, the best-measured film, while one laboratory's films and two Te-rich glasses mostly read high. It followed the changes among bulk Ge–Ga–Se glasses, but among like tellurides it did worse than assuming none. Other temperatures are unchecked, and many such glasses soften or crystallise below 600 K.", "at_300_k_w_per_m_k": 0.165, "along_x_y_and_z_at_300_k_w_per_m_k": [0.16, 0.172, 0.163], "by_temperature_w_per_m_k": {"100 K": 0.144, "150 K": 0.155, "200 K": 0.16, "250 K": 0.163, "300 K": 0.165, "400 K": 0.167, "500 K": 0.168, "600 K": 0.169}}, "dielectric_response": {"method": "Perturbation theory in r²SCAN+rVV10 by our DFT code, on one shifted k-point, with the ions' part from the harmonic modes at Γ. One soft mode can dominate that part in a cell.", "known_error": "These weren't checked against measurements, and defect levels in a quenched cell's gap can inflate them. In 99 chalcogenide cells the electronic constant was a median 6% above that of a method in VASP, and the static one 9%. In this cell, the program warned that the k-points may be too few for this response.", "electronic_dielectric_constant": 11.2, "static_dielectric_constant": 17.3, "mean_born_charges_e": {"Sb": 0.89, "Se": -1.76, "Si": 1.3, "Te": -1.13}}, "run_times": ["r²SCAN+rVV10 relaxation, perturbation theory with a field and Allen–Feldman sums in our DFT code (97 atoms): 801 s on 16 vCPUs (AMD EPYC)."]}